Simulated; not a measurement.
{"formula": "LaCo2PN", "space_group": "Cmcm", "property": "altermagnetism and spin splitting", "method": {"name": "r²SCAN", "program": "The DFT code and BoltzTraP2 26.3.1", "known_error": "Its classing of a given order agreed with a second analysis for all 137 antiferromagnets in our tests, and r²SCAN overstated the largest splitting by 40% in the one metal that we set against photoemission (Yang et al., arXiv:2405.12575)."}, "notes": ["The remaining notes are on the crystal's structure and ground state.", "r²SCAN can give a metal moments that are too large, or that the real one lacks, and can choose the wrong order.", "r²SCAN puts the magnetic metals Cr, Fe and Co too low in energy beside many of their compounds, so this crystal's energy above the hull may be too high."], "caution": "The crystal's structure or ground state is in some doubt; see the notes after the results.", "structure": {"cell": {"a": 3.672, "b": 10.954, "c": 6.835}, "sites": [["La", "4c", 0, 0.4585, 0.25], ["Co", "8f", 0, 0.1739, 0.0526], ["P", "4c", 0, 0.7305, 0.25], ["N", "4a", 0, 0, 0]], "relaxed_in": "r²SCAN", "starting_structure": "a calculated one from the Alexandria database"}, "values": {"is_altermagnet": true, "largest_spin_moment_within_a_sphere_μB": 1.4, "wave_type": "d", "mean_splitting_in_the_top_1_eV_of_filled_states_eV": 0.049, "mean_splitting_in_the_bottom_1_eV_of_empty_states_eV": 0.063, "largest_splitting_in_those_filled_states_eV": 0.477, "largest_spin_polarisation_of_a_current_percent": 18, "is_clearly_below_other_sorts_of_order": null, "best_other_order_less_best_altermagnet_meV_per_magnetic_atom": 14}, "ground_state": {"method": "r²SCAN", "program": "dft", "energy_above_hull_meV_per_atom": 157, "magnetic_order": "antiferromagnetic"}, "notes_on_the_results": {"notes": ["In the calculated order, spins are parallel out to 2.58 Å, and opposed in all of the Co–Co pairs at 2.70 Å and in none at 3.67 Å. The real crystal's pattern can be another.", "It is an altermagnet, of d-wave type. No translation or inversion takes one spin's atoms to the other's, but a twofold rotation does. So the two spins' bands are split, with a sign that changes across two surfaces through Γ. Of the orders that were searched, the best that isn't an altermagnet lies 14 meV per Co higher. An order that alternates from cell to cell is no altermagnet. For each of the 5 distinct ways to double the cell, the one that is most like this order was also run, with no atom moved from this order's own relaxed structure. The lowest of those, which alternates across the (001) planes, lies 14 meV per Co higher. The energy that is given for the best other order counts the lowest of the doubled cells too.", "The splittings leave out spin–orbit coupling, and are between each band and the same band of the other spin at its k-point. A mean splitting is over a mesh of 1,009 k-points that is skewed to keep off the planes where symmetry allows no splitting. The largest splitting found in the top 1 eV of the filled states is 0.48 eV, between −0.36 and +0.12 eV from the Fermi level, at a point near k = (0.3, 0.34, 0.25). Bands are paired in order of energy, which understates a splitting where they cross. By BoltzTraP2, at 300 K and with one relaxation time for both spins, a current is polarised by up to 18%, one way roughly along [0 2 3] and the other way roughly along [0 2 −3]. Here k is in the reciprocal axes of the conventional cell.", "The remaining notes are on the crystal's structure and ground state.", "Against the structure on which the magnetic orders were first compared, the lowest one's relaxation strains the crystal by up to 1.2% and shifts atoms by up to 0.05 Å."]}, "run_times": {"this_property": ["r²SCAN single point with band energies (10 atoms, 800 k-points, bands at 504 k-points, spin-polarised): 46 s on 16 vCPUs (Intel Xeon).", "BoltzTraP2, band interpolation and Boltzmann transport for one spin (10 atoms, 6 bands, 396 irreducible k-points): 3 s on 16 vCPUs (AMD EPYC).", "r²SCAN single point, 6 runs (spin-polarised): from 23 s (10 atoms, 360 k-points) to 96 s (20 atoms, 180 k-points) on 16 vCPUs (Intel Xeon), summing to 4.5 min.", "Together these used 85 vCPU-minutes."]}}